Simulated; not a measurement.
{"material": "Cd₀.₁₂₅Zn₀.₈₇₅O/ZnO on ZnO(10−10)", "family": "junctions of wurtzite nitrides and oxides", "design": {"substrate": "ZnO", "face": "10-10", "first": "Cd0.125Zn0.875O", "second": "ZnO"}, "junction": "Cd₀.₁₂₅Zn₀.₈₇₅O/ZnO on ZnO(10−10)", "substrate": "ZnO", "face": "10-10", "method": "VASP. Each layer is strained to the substrate's lattice and relaxed in r²SCAN+rVV10. Its band edges are HSE06's, plus the shift that spin–orbit coupling gives the valence edge in r²SCAN. A superlattice of the two, relaxed in r²SCAN, lines them up. An alloy's conduction edge is the centre of its lowest unfolded valley.", "check_against_measurements": {"summary": "Against ten measured wurtzite junctions, all with GaN or ZnO as one side, changes in the barrier for holes were worse than predicting none. That comes from ScAlN on GaN, which missed a second-hand value (Jin et al., 2020, as quoted by Lonergan et al., 2026) by 0.79 eV. Our DFT code gives the same barrier within 0.01, and the cause is unchecked. Scandium was left out of these rules after that was seen. The other nine missed by 0.07 on average, where their measured barriers average only 0.11 and none is over 0.25, so they miss the bar too. Of four barriers for electrons, two came out at about half the measured value, and one at over twice it. Larger barriers are unchecked, and the gaps weren't scored.", "properties": {"barrier for electrons": {"bar": "missed, with only four measured junctions against the six needed, which were 0.18 eV off on barriers that average 0.33", "least_change_taken_as_resolved": "0.35 eV"}, "barrier for holes": {"bar": "missed, with an error in a change of 0.25 eV, or 0.09 without one junction with scandium, where predicting no change has 0.17 and the bar is half of that", "least_change_taken_as_resolved": "0.35 eV"}}, "failed": {"barrier for holes, counting one junction with scandium, which was then left out of the family": "an error in a change of 0.25 eV, against a bar of 0.09 and 0.17 for predicting no change"}}, "limits": "The atoms are at rest and the interfaces abrupt. Each layer is taken as coherent and uniform, whether or not it could be grown so. This method's gaps are mostly too small, by up to about 0.3 eV in cubic III–V compounds, 0.5 in cubic II–VI ones and 0.9 in ZnO, so it can close a narrow gap that is really open. An alloy's small cell can split its top valence bands without any strain, which lifts its valence edge. The small cell also mixes the valleys, so the conduction edge can lie 0.3 eV above the cell's lowest level, and is then uncertain by about 0.1.", "definition": "A barrier is the step in energy that a carrier meets in passing from the first layer into the second, as the mean of the superlattice's two interfaces. For electrons it is the second layer's conduction edge less the first's, and for holes the first layer's valence edge less the second's.", "barriers_eV": {"HSE06": {"electrons": 0.269, "holes": 0.067}, "HSE06 with spin–orbit coupling": {"electrons": 0.269, "holes": 0.054}}, "alignment_as_calculated": "of type I, with both carriers in the first layer, though its smaller barrier is near enough to zero for the method's error to change the type", "first_layer": {"material": "Cd0.125Zn0.875O", "cell": "one special quasirandom structure of 32 atoms", "unstrained_a_by_Vegards_law_A": 3.274, "mean_strain_in_plane_percent": -1.43, "strain_along_growth_axis_percent": 1.71, "mean_tensile_stress_in_plane_GPa": -2.1, "mean_bond_lengths_A": {"Cd–O": 2.155, "Zn–O": 1.971}, "band_gap_eV": {"HSE06": 2.154, "HSE06 with spin–orbit coupling": 2.148}, "HSE06_valleys_above_conduction_edge_eV": {"Γ": [0.0], "U": [4.78, 4.82, 4.78], "M": [5.15, 5.26, 5.15], "K": [6.78]}, "r2SCAN_splitting_of_top_two_valence_bands_by_strain_and_the_cells_low_symmetry_eV": 0.079, "structure_before_relaxing": {"cell_A": [[10.428, 0.0, 0.0], [0.0, 6.456, 0.0], [0.0, -3.228, 5.72]], "symbols": ["Cd", "O", "Zn", "O", "Zn", "O", "Cd", "O", "Zn", "O", "Zn", "O", "Zn", "O", "Zn", "O", "Zn", "O", "Zn", "O", "Zn", "O", "Zn", "O", "Zn", "O", "Zn", "O", "Zn", "O", "Zn", "O"], "positions_A": [[1.304, 0.0, 1.907], [3.259, 0.0, 1.907], [3.91, 1.614, 0.953], [0.652, 1.614, 0.953], [1.304, -1.614, 4.767], [3.259, -1.614, 4.767], [3.91, 0.0, 3.813], [0.652, 0.0, 3.813], [1.304, 3.228, 1.907], [3.259, 3.228, 1.907], [3.91, 4.842, 0.953], [0.652, 4.842, 0.953], [1.304, 1.614, 4.767], [3.259, 1.614, 4.767], [3.91, 3.228, 3.813], [0.652, 3.228, 3.813], [6.518, 0.0, 1.907], [8.473, 0.0, 1.907], [9.124, 1.614, 0.953], [5.866, 1.614, 0.953], [6.518, -1.614, 4.767], [8.473, -1.614, 4.767], [9.124, 0.0, 3.813], [5.866, 0.0, 3.813], [6.518, 3.228, 1.907], [8.473, 3.228, 1.907], [9.124, 4.842, 0.953], [5.866, 4.842, 0.953], [6.518, 1.614, 4.767], [8.473, 1.614, 4.767], [9.124, 3.228, 3.813], [5.866, 3.228, 3.813]]}, "structure_after_relaxing": {"cell_A": [[10.428, 0.0, 0.0], [0.0, 6.456, 0.0], [0.0, -3.228, 5.768]], "symbols": ["Cd", "O", "Zn", "O", "Zn", "O", "Cd", "O", "Zn", "O", "Zn", "O", "Zn", "O", "Zn", "O", "Zn", "O", "Zn", "O", "Zn", "O", "Zn", "O", "Zn", "O", "Zn", "O", "Zn", "O", "Zn", "O"], "positions_A": [[1.265, -0.004, 1.944], [3.435, 0.004, 1.815], [3.944, 1.648, 0.934], [0.576, 1.737, 0.889], [1.22, -1.638, 4.831], [3.186, -1.722, 4.909], [3.965, 0.004, 3.885], [0.584, -0.002, 3.978], [1.298, 3.221, 1.923], [3.294, 3.231, 1.944], [3.943, 4.815, 0.935], [0.576, 4.71, 0.893], [1.221, 1.63, 4.836], [3.187, 1.731, 4.909], [3.854, 3.234, 3.848], [0.668, 3.223, 3.797], [6.545, 0.003, 1.88], [8.534, -0.001, 1.929], [9.054, 1.641, 0.949], [5.925, 1.627, 0.919], [6.547, -1.649, 4.808], [8.509, -1.647, 4.82], [9.037, -0.0, 3.853], [6.144, 0.002, 3.81], [6.473, 3.231, 1.948], [8.44, 3.225, 1.962], [9.054, 4.81, 0.952], [5.925, 4.834, 0.919], [6.546, 1.653, 4.807], [8.507, 1.643, 4.823], [9.119, 3.224, 3.813], [5.843, 3.231, 3.827]]}}, "second_layer": {"material": "ZnO", "cell": "four atoms", "unstrained_a_by_Vegards_law_A": 3.228, "mean_strain_in_plane_percent": 0.0, "strain_along_growth_axis_percent": 0.02, "mean_tensile_stress_in_plane_GPa": 0.0, "mean_bond_lengths_A": {"Zn–O": 1.97}, "band_gap_eV": {"HSE06": 2.49, "HSE06 with spin–orbit coupling": 2.471}, "HSE06_valleys_above_conduction_edge_eV": {"Γ": [-0.0], "U": [4.82, 4.82, 4.82], "M": [5.34, 5.34, 5.34], "K": [6.86]}, "r2SCAN_splitting_of_top_two_valence_bands_eV": 0.036, "structure_before_relaxing": {"cell_A": [[5.214, 0.0, 0.0], [0.0, 3.228, 0.0], [0.0, -1.614, 2.796]], "symbols": ["Zn", "O", "Zn", "O"], "positions_A": [[1.304, 0.0, 1.864], [3.259, 0.0, 1.864], [3.91, 1.614, 0.932], [0.652, 1.614, 0.932]]}, "structure_after_relaxing": {"cell_A": [[5.214, 0.0, 0.0], [0.0, 3.228, 0.0], [0.0, -1.614, 2.796]], "symbols": ["Zn", "O", "Zn", "O"], "positions_A": [[1.293, 0.0, 1.864], [3.269, -0.0, 1.864], [3.9, 1.614, 0.932], [0.662, 1.614, 0.932]]}}, "superlattice_before_relaxing": {"cell_A": [[10.428, 0.0, 0.0], [0.0, 6.456, 0.0], [0.0, 0.0, 22.72]], "symbols": ["Cd", "O", "Zn", "O", "Zn", "O", "Cd", "O", "Zn", "O", "Zn", "O", "Zn", "O", "Zn", "O", "Zn", "O", "Zn", "O", "Zn", "O", "Zn", "O", "Zn", "O", "Zn", "O", "Zn", "O", "Zn", "O", "Cd", "O", "Zn", "O", "Zn", "O", "Cd", "O", "Zn", "O", "Zn", "O", "Zn", "O", "Zn", "O", "Zn", "O", "Zn", "O", "Zn", "O", "Zn", "O", "Zn", "O", "Zn", "O", "Zn", "O", "Zn", "O", "Zn", "O", "Zn", "O", "Zn", "O", "Zn", "O", "Zn", "O", "Zn", "O", "Zn", "O", "Zn", "O", "Zn", "O", "Zn", "O", "Zn", "O", "Zn", "O", "Zn", "O", "Zn", "O", "Zn", "O", "Zn", "O", "Zn", "O", "Zn", "O", "Zn", "O", "Zn", "O", "Zn", "O", "Zn", "O", "Zn", "O", "Zn", "O", "Zn", "O", "Zn", "O", "Zn", "O", "Zn", "O", "Zn", "O", "Zn", "O", "Zn", "O", "Zn", "O"], "positions_A": [[1.265, 6.452, 1.944], [3.435, 0.004, 1.815], [3.944, 1.648, 0.934], [0.576, 1.737, 0.889], [1.22, 4.818, 4.831], [3.186, 4.734, 4.909], [3.965, 0.004, 3.885], [0.584, 6.454, 3.978], [1.298, 3.221, 1.923], [3.294, 3.231, 1.944], [3.943, 4.815, 0.935], [0.576, 4.71, 0.893], [1.221, 1.63, 4.836], [3.187, 1.731, 4.909], [3.854, 3.234, 3.848], [0.668, 3.223, 3.797], [6.545, 0.003, 1.88], [8.534, 6.455, 1.929], [9.054, 1.641, 0.949], [5.925, 1.627, 0.919], [6.547, 4.807, 4.808], [8.509, 4.809, 4.82], [9.037, 6.456, 3.853], [6.144, 0.002, 3.81], [6.473, 3.231, 1.948], [8.44, 3.225, 1.962], [9.054, 4.81, 0.952], [5.925, 4.834, 0.919], [6.546, 1.653, 4.807], [8.507, 1.643, 4.823], [9.119, 3.224, 3.813], [5.843, 3.231, 3.827], [1.265, 3.224, 7.712], [3.435, 3.232, 7.582], [3.944, 4.876, 6.702], [0.576, 4.965, 6.657], [1.22, 1.59, 10.599], [3.186, 1.506, 10.677], [3.965, 3.232, 9.653], [0.584, 3.226, 9.746], [1.298, 6.449, 7.691], [3.294, 0.003, 7.712], [3.943, 1.587, 6.703], [0.576, 1.482, 6.661], [1.221, 4.858, 10.604], [3.187, 4.959, 10.677], [3.854, 0.006, 9.616], [0.668, 6.451, 9.565], [6.545, 3.231, 7.648], [8.534, 3.227, 7.697], [9.054, 4.869, 6.717], [5.925, 4.855, 6.687], [6.547, 1.579, 10.576], [8.509, 1.581, 10.588], [9.037, 3.228, 9.621], [6.144, 3.23, 9.578], [6.473, 0.003, 7.716], [8.44, 6.453, 7.73], [9.054, 1.582, 6.72], [5.925, 1.606, 6.687], [6.546, 4.881, 10.575], [8.507, 4.871, 10.591], [9.119, 6.452, 9.581], [5.843, 0.003, 9.595], [1.293, 0.0, 13.4], [3.269, -0.0, 13.4], [3.9, 1.614, 12.468], [0.662, 1.614, 12.468], [1.293, 4.842, 16.196], [3.269, 4.842, 16.196], [3.9, 6.456, 15.264], [0.662, -0.0, 15.264], [1.293, 3.228, 18.992], [3.269, 3.228, 18.992], [3.9, 4.842, 18.06], [0.662, 4.842, 18.06], [1.293, 1.614, 21.788], [3.269, 1.614, 21.788], [3.9, 3.228, 20.856], [0.662, 3.228, 20.856], [1.293, 3.228, 13.4], [3.269, 3.228, 13.4], [3.9, 4.842, 12.468], [0.662, 4.842, 12.468], [1.293, 1.614, 16.196], [3.269, 1.614, 16.196], [3.9, 3.228, 15.264], [0.662, 3.228, 15.264], [1.293, 0.0, 18.992], [3.269, -0.0, 18.992], [3.9, 1.614, 18.06], [0.662, 1.614, 18.06], [1.293, 4.842, 21.788], [3.269, 4.842, 21.788], [3.9, 6.456, 20.856], [0.662, -0.0, 20.856], [6.507, 0.0, 13.4], [8.483, -0.0, 13.4], [9.114, 1.614, 12.468], [5.876, 1.614, 12.468], [6.507, 4.842, 16.196], [8.483, 4.842, 16.196], [9.114, 6.456, 15.264], [5.876, -0.0, 15.264], [6.507, 3.228, 18.992], [8.483, 3.228, 18.992], [9.114, 4.842, 18.06], [5.876, 4.842, 18.06], [6.507, 1.614, 21.788], [8.483, 1.614, 21.788], [9.114, 3.228, 20.856], [5.876, 3.228, 20.856], [6.507, 3.228, 13.4], [8.483, 3.228, 13.4], [9.114, 4.842, 12.468], [5.876, 4.842, 12.468], [6.507, 1.614, 16.196], [8.483, 1.614, 16.196], [9.114, 3.228, 15.264], [5.876, 3.228, 15.264], [6.507, 0.0, 18.992], [8.483, -0.0, 18.992], [9.114, 1.614, 18.06], [5.876, 1.614, 18.06], [6.507, 4.842, 21.788], [8.483, 4.842, 21.788], [9.114, 6.456, 20.856], [5.876, -0.0, 20.856]]}, "superlattice_after_relaxing": {"cell_A": [[10.428, 0.0, 0.0], [0.0, 6.456, 0.0], [0.0, 0.0, 22.72]], "symbols": ["Cd", "O", "Zn", "O", "Zn", "O", "Cd", "O", "Zn", "O", "Zn", "O", "Zn", "O", "Zn", "O", "Zn", "O", "Zn", "O", "Zn", "O", "Zn", "O", "Zn", "O", "Zn", "O", "Zn", "O", "Zn", "O", "Cd", "O", "Zn", "O", "Zn", "O", "Cd", "O", "Zn", "O", "Zn", "O", "Zn", "O", "Zn", "O", "Zn", "O", "Zn", "O", "Zn", "O", "Zn", "O", "Zn", "O", "Zn", "O", "Zn", "O", "Zn", "O", "Zn", "O", "Zn", "O", "Zn", "O", "Zn", "O", "Zn", "O", "Zn", "O", "Zn", "O", "Zn", "O", "Zn", "O", "Zn", "O", "Zn", "O", "Zn", "O", "Zn", "O", "Zn", "O", "Zn", "O", "Zn", "O", "Zn", "O", "Zn", "O", "Zn", "O", "Zn", "O", "Zn", "O", "Zn", "O", "Zn", "O", "Zn", "O", "Zn", "O", "Zn", "O", "Zn", "O", "Zn", "O", "Zn", "O", "Zn", "O", "Zn", "O", "Zn", "O"], "positions_A": [[1.233, 6.455, 1.911], [3.404, 0.001, 1.729], [3.95, 1.673, 0.912], [0.59, 1.76, 0.852], [1.234, 4.821, 4.835], [3.201, 4.745, 4.899], [3.94, 0.002, 3.811], [0.604, 6.456, 3.968], [1.297, 3.227, 1.927], [3.291, 3.229, 1.954], [3.95, 4.786, 0.912], [0.59, 4.694, 0.851], [1.234, 1.636, 4.836], [3.201, 1.716, 4.899], [3.863, 3.23, 3.853], [0.673, 3.228, 3.801], [6.56, 0.002, 1.907], [8.555, 6.457, 1.941], [9.064, 1.649, 0.968], [5.927, 1.627, 0.979], [6.543, 4.812, 4.817], [8.508, 4.816, 4.823], [9.053, 6.457, 3.867], [6.122, 0.001, 3.826], [6.493, 3.23, 1.98], [8.461, 3.228, 1.982], [9.064, 4.808, 0.969], [5.927, 4.832, 0.979], [6.542, 1.646, 4.817], [8.508, 1.641, 4.823], [9.124, 3.228, 3.833], [5.851, 3.229, 3.851], [1.259, 3.227, 7.77], [3.429, 3.229, 7.606], [3.941, 4.865, 6.704], [0.589, 4.952, 6.666], [1.232, 1.564, 10.625], [3.192, 1.483, 10.674], [3.973, 3.23, 9.688], [0.591, 3.229, 9.827], [1.304, 6.455, 7.682], [3.298, 0.001, 7.7], [3.941, 1.594, 6.704], [0.589, 1.503, 6.666], [1.232, 4.894, 10.625], [3.192, 4.977, 10.674], [3.871, 0.002, 9.596], [0.666, 6.457, 9.556], [6.551, 3.23, 7.651], [8.544, 3.229, 7.696], [9.064, 4.868, 6.713], [5.924, 4.848, 6.692], [6.552, 1.572, 10.559], [8.519, 1.579, 10.568], [9.042, 3.228, 9.617], [6.149, 3.229, 9.575], [6.48, 0.002, 7.697], [8.448, 6.456, 7.707], [9.064, 1.589, 6.713], [5.924, 1.611, 6.692], [6.552, 4.886, 10.559], [8.519, 4.878, 10.568], [9.118, 6.456, 9.554], [5.859, 0.001, 9.572], [1.294, -0.0, 13.434], [3.266, 0.0, 13.462], [3.89, 1.586, 12.498], [0.646, 1.595, 12.5], [1.288, 4.837, 16.188], [3.266, 4.833, 16.208], [3.907, 6.456, 15.307], [0.645, -0.001, 15.284], [1.292, 3.226, 18.952], [3.268, 3.227, 18.982], [3.902, 4.846, 18.069], [0.655, 4.848, 18.049], [1.286, 1.64, 21.757], [3.268, 1.632, 21.79], [3.9, 3.228, 20.836], [0.65, 3.227, 20.795], [1.289, 3.227, 13.385], [3.27, 3.228, 13.394], [3.89, 4.87, 12.498], [0.646, 4.86, 12.5], [1.288, 1.616, 16.188], [3.266, 1.622, 16.208], [3.897, 3.227, 15.263], [0.657, 3.227, 15.253], [1.288, -0.002, 18.992], [3.267, -0.001, 19.007], [3.902, 1.608, 18.069], [0.655, 1.604, 18.049], [1.286, 4.814, 21.757], [3.268, 4.824, 21.79], [3.889, 6.456, 20.877], [0.665, -0.001, 20.859], [6.494, -0.0, 13.383], [8.463, -0.0, 13.395], [9.106, 1.605, 12.448], [5.87, 1.608, 12.41], [6.507, 4.834, 16.186], [8.48, 4.835, 16.193], [9.101, 6.455, 15.258], [5.881, -0.001, 15.252], [6.506, 3.226, 18.996], [8.477, 3.227, 18.996], [9.108, 4.843, 18.063], [5.878, 4.843, 18.056], [6.505, 1.618, 21.806], [8.473, 1.616, 21.808], [9.111, 3.227, 20.864], [5.874, 3.228, 20.863], [6.496, 3.227, 13.357], [8.47, 3.228, 13.372], [9.106, 4.851, 12.448], [5.87, 4.847, 12.41], [6.507, 1.619, 16.186], [8.48, 1.619, 16.193], [9.109, 3.227, 15.24], [5.875, 3.227, 15.231], [6.504, -0.002, 19.009], [8.48, -0.001, 19.009], [9.108, 1.611, 18.063], [5.878, 1.61, 18.056], [6.505, 4.837, 21.806], [8.473, 4.839, 21.808], [9.115, 6.455, 20.878], [5.867, -0.001, 20.879]]}, "run_times": ["r²SCAN+rVV10 relaxation of a strained layer in VASP, 2 runs (4 to 32 atoms): 126 to 2,211 s each on 16 vCPUs (AMD EPYC).", "r²SCAN and HSE06 levels of a strained layer in VASP, 2 runs (4 to 32 atoms): 204 to 3,312 s each on 16 vCPUs (AMD EPYC, Intel Xeon).", "r²SCAN levels of a strained layer, without and with spin–orbit coupling, in VASP, 2 runs (4 to 32 atoms): 68 to 1,125 s each on 16 vCPUs (AMD EPYC).", "r²SCAN relaxation of the superlattice in VASP (128 atoms): 2,077 s on 60 vCPUs (AMD EPYC)."]}